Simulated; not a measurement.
{"formula": "Na2MgPo2", "space_group": "Ibam", "property": "relaxed structure and formation energy", "method": {"name": "r²SCAN+rVV10", "program": "our DFT code", "known_error": "On compounds with a large volume per atom in our tests, it missed measured formation enthalpies by 0.06 eV per atom and volumes by 1.7% on average."}, "notes": ["A learned potential took the relaxation's first steps, and DFT finished it. No distortion of lower symmetry was looked for, except any that an order of spins or orbitals brings, so the crystal may be unstable against one.", "The values with spin–orbit coupling rest on a further run, with no atom moved. All the others leave it out. In our tests on six compounds, our DFT code and VASP differed by 0.01 eV per atom on average in the coupling's effect on the formation energy.", "The hull is built from a list of measured and predicted phases of these elements, in the same method. Most of those were relaxed by a learned potential and then loosely by DFT, which in a few left the potential's cell as it was.", "Without spin–orbit coupling, which lowers free atoms of Tl, Pb, Bi and Po, the cohesive energy is too high.", "The density takes Po's mass number as 209.", "Our list of phases has no other structure of this formula, so none was compared.", "Nearly all the compounds of Po from which the hull is built are copies of like elements' compounds, so a missing competing phase is likelier than usual.", "Polonium has no stable isotope, so this crystal is radioactive.", "Without spin–orbit coupling, the gap in r²SCAN+rVV10 of a compound of Pb, Bi or Po can be far wider than the real one, as it is in PbTe and Bi₂Te₃.", "With spin–orbit coupling a gap in r²SCAN+rVV10 is usually too narrow, so it needn't be nearer the real one than the gap without."], "values": {"formation_energy_eV_per_atom": -0.869, "energy_above_hull_meV_per_atom": 0, "cohesive_energy_eV_per_atom": 2.66, "band_gap_eV": 1.69, "gap_is_direct": true, "least_direct_gap_eV": 1.69, "density_g_per_cm3": 4.97, "volume_Å3_per_atom": 32.61, "magnetic_order": "none", "formation_energy_with_spin_orbit_eV_per_atom": -0.786, "band_gap_with_spin_orbit_eV": 1.04, "least_direct_gap_with_spin_orbit_eV": 1.04, "dimensions_of_bonding": 3, "is_polar": false, "nearest_neighbours_Å": {"Mg–Po": 2.88, "Na–Po": 3.19}, "neighbours": {"Na": "5 Po at 3.19 to 3.49 Å and 2 Mg at 3.57 Å", "Mg": "4 Po at 2.88 Å, 2 Mg at 3.36 Å and 4 Na at 3.57 Å", "Po": "2 Mg at 2.88 Å (72° apart) and 5 Na at 3.19 to 3.49 Å"}, "lowest_mixture_of_other_formulas": [{"formula": "Na2Po", "space_group": "Fm-3m", "share_of_atoms": 0.6, "formation_energy_eV_per_atom": -0.943, "structure_is_by_analogy": true}, {"formula": "MgPo", "space_group": "P6_3mc", "share_of_atoms": 0.4, "formation_energy_eV_per_atom": -0.733, "structure_is_by_analogy": true}], "energy_above_that_mixture_meV_per_atom": -10}, "structure": {"cell": {"a": 7.615, "b": 12.732, "c": 6.727}, "sites": [["Na", "8j", 0.1488, 0.3696, 0], ["Mg", "4a", 0, 0, 0.25], ["Po", "8j", 0.2273, 0.1231, 0]], "relaxed_in": "r²SCAN+rVV10", "before_relaxation": {"source": "a guess, made by putting other elements into another crystal's structure, with its cell estimated from like compounds, by learned potentials and a fit to DFT's volumes", "space_group": "Ibam", "cell": {"a": 7.625, "b": 12.624, "c": 6.854}, "sites": [["Na", "8j", 0.1491, 0.3682, 0], ["Mg", "4a", 0, 0, 0.25], ["Po", "8j", 0.2263, 0.1211, 0]]}}, "notes_on_the_results": {"notes": ["The formation energy is relative to bcc Na, hcp Mg and simple cubic Po.", "The relaxed crystal is itself among the listed phases, one built by analogy with a form of Na₂MgTe₂.", "No moments survive from a start with parallel spins.", "The band gap is direct, at Γ."]}, "run_times": {"relaxation_and_ground_state": ["The learned potential PET-MAD, first guess at the structure, which DFT may not use (10 atoms): 9 s on 4 vCPUs (AMD EPYC).", "Our DFT code, r²SCAN+rVV10 single point, 3 runs (10 atoms): from 22 s (3×3×3 k-mesh) to 86 s (32 k-points, spin-polarised) on 4 vCPUs (Intel Xeon), summing to 2.4 min.", "Our DFT code, r²SCAN+rVV10 relaxation (10 atoms, 32 k-points, 9 steps): 4.1 min on 4 vCPUs (Intel Xeon).", "Our DFT code, r²SCAN+rVV10 single point with band energies (10 atoms, 32 k-points, bands at 57 k-points): 14 s on 16 vCPUs (Intel Xeon).", "Our DFT code, r²SCAN+rVV10 single point with band energies, 3 runs (10 atoms, 32 k-points): from 27 s (bands at 12 k-points) to 42 s (bands at 21 k-points) on 4 vCPUs (Intel Xeon), summing to 97 s.", "Our DFT code, r²SCAN+rVV10+SOC single point with band energies, 2 runs (10 atoms, 3×3×3 k-mesh): 58 s (bands at 8 k-points) and 3.1 min (with a search for the band edges over many further k-points) on 16 vCPUs (Intel Xeon).", "Together these used 1.7 vCPU-hours."]}}